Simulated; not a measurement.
{"formula": "HfNi15Sn4", "space_group": "P4/mmm", "property": "electric field gradients and quadrupole couplings", "method": {"name": "r²SCAN", "program": "our DFT code", "known_error": "In our tests on 74 crystals, 83 quadrupole couplings of various elements lay typically 10% from the measured ones, and within 25% four times in five, though small ones can be far off."}, "notes": ["The gradients are for atoms at rest. Vzz is the tensor's principal value of largest size. A coupling is the size of eQVzz/h, for the isotope's tabulated quadrupole moment Q (Stone, IAEA, INDC(NDS)-0833, 2021). A site's number counts its element's sites in the structure's order.", "Spin–orbit coupling is left out, which can move the gradients at and beside Hf and Sn. In our tests it moved some heavy elements' by next to nothing, and Bi's in Bi₂Se₃ by over half."], "caution": "Some of these results are doubtful; see the notes after them.", "structure": {"cell": {"a": 3.694, "c": 18.395}, "sites": [["Hf", "1a", 0, 0, 0], ["Ni", "1c", 0.5, 0.5, 0], ["Ni", "2e", 0, 0.5, 0.5], ["Ni", "2h", 0.5, 0.5, 0.2006], ["Ni", "2h", 0.5, 0.5, 0.3997], ["Ni", "4i", 0, 0.5, 0.0998], ["Ni", "4i", 0, 0.5, 0.2998], ["Sn", "2g", 0, 0, 0.2], ["Sn", "2g", 0, 0, 0.4001]], "relaxed_in": "r²SCAN", "starting_structure": "a calculated one from the Alexandria database"}, "values": {"sites": {"Hf": {"Vzz_1e21_V_per_m2": 4.85, "asymmetry": 0.0, "Vzz_axis": "along c", "isotope": "177Hf", "quadrupole_coupling_size_MHz": 395, "highest_NQR_line_MHz": 84.7}, "Ni1": {"Vzz_1e21_V_per_m2": -4.32, "asymmetry": 0.0, "isotope": "61Ni", "quadrupole_coupling_size_MHz": 16.9, "highest_NQR_line_MHz": 8.46}, "Ni2": {"Vzz_1e21_V_per_m2": -4.11, "asymmetry": 0.02, "isotope": "61Ni", "quadrupole_coupling_size_MHz": 16.1, "highest_NQR_line_MHz": 8.05}, "Ni3": {"Vzz_1e21_V_per_m2": -3.88, "asymmetry": 0.0, "isotope": "61Ni", "quadrupole_coupling_size_MHz": 15.2, "highest_NQR_line_MHz": 7.6}, "Ni4": {"Vzz_1e21_V_per_m2": -4.09, "asymmetry": 0.0, "isotope": "61Ni", "quadrupole_coupling_size_MHz": 16.0, "highest_NQR_line_MHz": 8.02}, "Ni5": {"Vzz_1e21_V_per_m2": -3.7, "asymmetry": 0.07, "isotope": "61Ni", "quadrupole_coupling_size_MHz": 14.5, "highest_NQR_line_MHz": 7.26}, "Ni6": {"Vzz_1e21_V_per_m2": -4.3, "asymmetry": 0.02, "isotope": "61Ni", "quadrupole_coupling_size_MHz": 16.8, "highest_NQR_line_MHz": 8.41}, "Sn1": {"Vzz_1e21_V_per_m2": 0.49, "asymmetry": 0.0}, "Sn2": {"Vzz_1e21_V_per_m2": 0.2, "asymmetry": 0.0}}}, "ground_state": {"method": "r²SCAN", "program": "our DFT code", "energy_above_hull_meV_per_atom": 6, "magnetic_order": "none"}, "notes_on_the_results": {"notes": ["The gradient at Ni1, Ni2, Ni3, Ni4, Ni5 and Ni6 is less sure than the known error says. In our repeats of gradients over 0.3 × 10²¹ V/m² that passed our other checks, our DFT code's and VASP's sizes differed by over a quarter at 17 of 48 sites of Ni and 12 of 44 of Ir, against 4% of all others.", "At Ni1, Ni2, Ni3, Ni4, Ni5, Ni6, Sn1 and Sn2, a coarser mesh of k-points may change the gradient by up to a quarter, or by 0.04 × 10²¹ V/m² where it is small."]}, "run_times": {"this_property": ["Our DFT code, r²SCAN single point with electric field gradients, 2 runs (20 atoms): 16 s (507 k-points) and 90 s (864 k-points) on 16 vCPUs."]}}